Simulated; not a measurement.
{"formula": "LiC3O3N3H3Cl", "space_group": "R3m", "property": "large polarons", "method": {"name": "r²SCAN+rVV10, by Fröhlich's model and Feynman's solution of it, from the band masses, the Born charges and the vibrations at Γ, with the response to a field in r²SCAN", "program": "dft", "known_error": "In our tests on six simple semiconductors and halides, the electrons' coupling lay within 20% of the value that follows from measurements in five (listed by Devreese, arXiv:cond-mat/0004497) and was half of it in CuCl (whose measured phonon we took from memory), and holes, edges of d or f bands and compounds of Pb, Bi or Po weren't tested."}, "notes": ["Masses are in electron masses, at the polar phonons' energy from each band edge, and α is the Fröhlich coupling. The model leaves out short-range forces, which can trap a carrier whatever its α.", "Here k is in the reciprocal vectors of the cell that is given.", "The remaining notes are on the crystal's structure and ground state.", "The gap in r²SCAN+rVV10 is typically 20 to 30% too narrow, by our tests."], "caution": "Some of these results are doubtful; see the notes after them.", "structure": {"cell": {"a": 7.701, "c": 9.199}, "sites": [["Li", "3a", 0, 0, 0], ["C", "9b", 0.105, 0.895, 0.6066], ["O", "9b", 0.1966, 0.8034, 0.606], ["N", "9b", 0.2333, 0.7667, 0.2733], ["H", "9b", 0.1559, 0.8441, 0.2709], ["Cl", "3a", 0, 0, 0.2577]], "relaxed_in": "r²SCAN+rVV10", "starting_structure": "a measured one from the Crystallography Open Database"}, "values": {"electron_frohlich_coupling": 4.14, "electron_polaron_binding_meV": 330, "electron_polaron_mass_m_e": null, "hole_frohlich_coupling": 5.33, "hole_polaron_binding_meV": 426, "hole_polaron_mass_m_e": null, "mean_longitudinal_polar_phonon_meV": 75}, "ground_state": {"method": "r²SCAN+rVV10", "program": "dft", "energy_above_hull_meV_per_atom": 0, "magnetic_order": "none"}, "notes_on_the_results": {"notes": ["ε∞ is 2.57 and ε₀ is 4.27, and 1/ε∞ − 1/ε₀, as a mean over directions, is 0.153. The longitudinal polar modes that screen most lie between 23 and 221 meV. One mean stands for them only roughly.", "Electrons, at the zone-boundary point k = (0.5, 0, 0.5): the conductivity mass is 4.0, and α uses ⟨√m⟩² = 3.4. Summed over the polar modes, α is 4.14, and with a mean phonon of 75 meV the length √(ħ/2mω) is 3.9 Å. The polaron is bound by 330 meV, and its mass is 13. With the band's anisotropy, the coupling adds to the polaron's mass, to first order, as α = 4.89 would in a round band. By direction and band, the masses run from about 1.5 to 7.2 or more, so one mass stands for them only roughly. So heavy a carrier, with so short a length, may really be a small polaron, which this model doesn't describe. Many carriers would lie further from the edge than the band was followed, so the conductivity mass and the polaron's mass are rough. The band is no ellipsoid, and by a rough estimate its warping could change the polaron's mass by over a fifth. So the polaron's mass counts as no value.", "Holes, at the zone-boundary point k = (0, 1, 0.5): the conductivity mass is 6.9, and α uses ⟨√m⟩² = 5.6. Summed over the polar modes, α is 5.33, and with a mean phonon of 74 meV the length √(ħ/2mω) is 3.0 Å. The polaron is bound by 426 meV, and its mass is 39. With the band's anisotropy, the coupling adds to the polaron's mass, to first order, as α = 6.09 would in a round band. By direction and band, the masses run from about 3.2 to 21 or more, so one mass stands for them only roughly. The polaron's mass counts as no value, since at so strong a coupling it rises steeply with any error in α, and the carrier may trap itself. Many carriers would lie further from the edge than the band was followed, so the conductivity mass and the polaron's mass are rough. At 0.79 Å⁻¹ from this edge the band is still within 0.05 eV of it, so these carriers' values are rough.", "Each band within 0.12 eV of an edge is calculated out to 0.4 Å⁻¹ from it, and interpolated smoothly between the calculated directions. The conductivity mass is from the carriers' mean squared speed in those bands, by Boltzmann's weights. Their kT is set to two fifths of the phonons' energy, so that a parabolic band's current would be carried at that energy.", "For the coupling and the range of masses, a band is taken as a parabola in each direction, which understates α and the polaron's mass where it flattens further out. Where it doesn't reach the phonons' energy, the parabola is fitted where it comes nearest to that, and is rough. In the coupling, a split-off band counts by its Boltzmann factor at 300 K, or is left out if it's over 0.04 eV away and flat in some direction. A polaron's mass is the conductivity mass times the factor that Feynman's whole solution gives for the ellipsoid that best fits its band.", "The lowest vibration at Γ, at 31 cm⁻¹, is too near zero to tell whether the crystal would distort.", "The stiffness against its softest strain is too small, or too uncertain, to tell whether the structure is mechanically stable."]}, "run_times": {"this_property": ["r²SCAN+rVV10 finite-difference Γ-point phonons with their ground state (14 atoms, 54 k-points): 33 s on 16 vCPUs (AMD EPYC).", "r²SCAN DFPT permittivity and Born charges with their ground state (14 atoms, 54 k-points, further k-points of its own for the field's response): 9 s on 16 vCPUs (AMD EPYC).", "r²SCAN+rVV10 single point with band energies (14 atoms, 54 k-points, bands at 98 k-points): 8 s on 16 vCPUs (AMD EPYC).", "r²SCAN+rVV10 single point with band energies, 4 runs (14 atoms, 54 k-points): from 6 s (bands at 4 k-points) to 12 s (bands at 56 k-points) on 4 vCPUs (AMD EPYC), summing to 37 s.", "r²SCAN+rVV10 single point with band energies, 9 runs (14 atoms, 54 k-points): from 6 s to 17 s (both of those: bands at 12 k-points) on 4 vCPUs (Intel Xeon), summing to 1.9 min.", "Together these used 23 vCPU-minutes."]}}